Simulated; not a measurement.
{"material": "amorphous SiO₂/largely crystalline HfO₂ with an oxide layer of 75% Pr and 25% Sc", "family": "dipole layers between amorphous silica and largely crystalline hafnia", "design": {"dopant": "Pr", "codopant": "Sc", "share": 25}, "added_cations_1e14_per_cm2": {"Pr": 5.44, "Sc": 1.81}, "method": "Learned potentials made this structure. NEP89 quenched the two films, and PET-MAD relaxed them, and then, with every mass set to 25 u, melted the middle of the stack at 5000 K, held it at 3200 K for 4.5 ps, cooled it to 1400 K in 9 ps and then to 100 K, and relaxed it. r²SCAN in our DFT code at 500 eV (PAW, Γ point, dipole correction) then relaxed it for up to 12 steps, towards 0.12 eV/Å. Atoms tagged 0 stayed where the potentials put them, and those tagged 2 moved as one body. The undoped stacks' and crystalline oxides' values were calculated beforehand in our DFT code, with the same PAW files. A threshold shift is the vacuum step of a blank, which is the same stack with a layer of HfO₂, less this stack's. The learned potential is poor for open 4f shells, so it melted La in place of Pr, and only the DFT relaxation tells the two apart. There Pr is trivalent, with its 4f electrons held in the core, so their levels are left out of the gap.", "check_against_measurements": "This method missed its check: for six elements, differences between mean shifts were 0.32 V off, where 0.25 was allowed and predicting no change gives 0.44. That supports a large change's direction, and not its size. The other quantities are unchecked. No measured shift was compared for Pr. Measured with Sc alone, in other stacks: −0.05 V for a whole film of its oxide, with fixed charge taken out (Adachi et al., ECS Transactions 11(4), 157, 2007).", "limits": "There is no silicon channel, gate metal or fixed charge, and the layer was put at the interface by hand. The potentials have no explicit long-range electrostatics. PET-MAD's energies favour large dipoles more than r²SCAN's do, so it probably exaggerates differences between layers. The slab's free faces can set its gap. The melt's height is fixed by an assumed volume for each oxide, which the added thickness mostly repeats.", "note": "This is one small glass. Its step scatters from glass to glass by 0.6 to 1.2 V, depending on the layer, so only the mean of many is a prediction. A state's shares are as our DFT code divides it among the atoms, and another division would give other shares.", "caution": "Some of these results are doubtful; see the notes after them.", "zero_of_the_shifts": "The blank only adds HfO₂ to HfO₂, which should shift nothing, yet its vacuum step lies 0.26 ± 0.05 V from that of the stack with no layer, for an unknown cause. So the zero of these shifts is unsure by about that much, and those from the blank were mostly more negative than the measured ones.", "threshold_shift_of_all_cells_V": {"mean": -0.651, "standard_error": 0.072, "cells": 128, "mean_from_the_stack_with_no_layer": -0.387}, "r2SCAN": {"vacuum_step_hafnia_less_silica_eV": 0.074, "slab_gap_eV": 3.643, "highest_filled_state_shares": {"O": 0.95, "Si": 0.0, "Hf": 0.05, "Pr": 0.0, "Sc": 0.0}, "lowest_empty_state_shares": {"O": 0.54, "Si": 0.1, "Hf": 0.03, "Pr": 0.32, "Sc": 0.01}, "threshold_shift_V": -1.412, "largest_force_left_eV_per_angstrom": 0.054, "dopants": {"Pr": {"effective_coordination_number": 5.09, "oxygen_bond_angstrom": 2.408, "share_of_its_oxygens_on_Si": 0.48, "share_of_its_oxygens_on_Hf": 0.66}, "Sc": {"effective_coordination_number": 4.94, "oxygen_bond_angstrom": 2.104, "share_of_its_oxygens_on_Si": 0.4, "share_of_its_oxygens_on_Hf": 0.7}}, "Si_O_Si_bridges": 38, "oxygens_on_one_Si": 20, "O_O_bonds": 0}, "structure_from_the_learned_potentials": {"cell_angstrom": [10.5, 10.5, 30.0], "elements": "O Si O O O O Si O O O Si O O O Si O O Si O Si O Si O O O Si O Si Si O Si Si O O O O Si O O O O O Si O O O O O Si Si Si Si O O O O O O O O Si O O Si Si Si O O Si O Si O Hf O O O Hf Hf Hf O O O Hf Hf O O O Hf Hf O O Hf O O O O Hf O O Hf Hf Hf O O O O O O Hf O Hf O O O O O Hf O Hf Hf O Hf O Hf O O O O O O Hf O Hf O O O O O Hf Hf O O O O Pr O O Pr O Pr O Pr Pr Sc O O O Sc O O O O O Pr", "tags": "10101111011001011011101010001011110111000010000100101010010000010110110022222221112212211212111112211222112221112121212121212121221122121211121111111111111111111111", "positions_angstrom": [[5.511, 1.523, 13.861], [9.276, 6.598, 9.146], [3.842, 0.319, 11.696], [2.996, 5.014, 5.428], [8.578, 4.946, 12.886], [4.691, 8.331, 11.464], [0.314, 7.584, 18.342], [8.699, 10.338, 10.958], [1.563, 6.036, 7.16], [8.849, 6.313, 10.672], [10.289, 0.032, 11.426], [9.256, 2.443, 7.713], [2.486, 1.594, 9.153], [10.178, 2.82, 13.828], [8.118, 1.306, 7.602], [6.071, 9.998, 10.245], [3.79, 2.427, 15.364], [5.619, 5.34, 8.7], [6.855, 1.457, 11.736], [4.495, 9.788, 10.657], [0.255, 1.268, 10.455], [3.418, 9.474, 7.683], [8.015, 7.314, 16.145], [8.483, 7.932, 8.627], [2.809, 7.502, 15.894], [4.455, 5.193, 6.131], [5.246, 6.572, 5.769], [1.819, 4.564, 6.496], [6.776, 0.68, 13.238], [4.248, 5.209, 7.789], [3.343, 8.065, 14.465], [1.29, 2.385, 9.927], [0.772, 5.041, 12.936], [5.972, 3.988, 14.636], [0.328, 7.123, 9.092], [6.928, 7.011, 12.481], [7.3, 0.512, 10.441], [1.811, 3.166, 11.259], [0.644, 3.569, 9.0], [4.739, 2.2, 7.846], [10.146, 8.079, 6.718], [4.772, 8.794, 7.107], [5.716, 8.154, 12.714], [6.522, 4.073, 8.18], [7.016, 1.912, 6.568], [3.622, 9.763, 9.285], [6.17, 6.789, 8.227], [3.493, 4.316, 12.727], [5.922, 2.996, 7.089], [5.887, 7.631, 6.854], [9.963, 4.377, 13.742], [8.675, 8.676, 7.202], [2.076, 5.944, 11.057], [8.685, 10.321, 7.25], [0.602, 9.156, 11.044], [0.257, 4.085, 6.393], [2.465, 3.141, 7.017], [9.656, 7.356, 12.858], [2.119, 8.528, 7.536], [7.323, 1.287, 9.017], [10.026, 3.853, 7.846], [3.101, 0.407, 6.95], [5.366, 3.873, 5.829], [5.395, 2.549, 15.168], [0.922, 7.451, 7.599], [8.447, 6.453, 12.238], [9.784, 5.1, 15.191], [9.201, 5.213, 8.247], [2.1, 4.607, 11.981], [5.507, 5.165, 10.294], [3.167, 1.871, 7.698], [7.318, 8.254, 6.364], [9.581, 2.513, 23.042], [8.226, 9.517, 24.502], [2.976, 6.013, 24.512], [8.226, 6.013, 24.504], [9.594, 6.012, 23.035], [6.924, 4.26, 24.141], [9.594, 9.514, 23.033], [1.231, 7.048, 19.539], [2.079, 7.819, 13.401], [6.802, 8.419, 19.202], [1.679, 7.763, 24.142], [6.931, 7.764, 24.133], [9.453, 6.066, 20.92], [8.168, 0.777, 22.552], [5.776, 2.515, 24.57], [10.49, 4.209, 17.075], [8.22, 7.633, 20.455], [2.918, 4.256, 22.561], [5.514, 3.394, 18.891], [1.671, 0.765, 24.149], [3.344, 0.127, 18.113], [10.258, 2.762, 20.99], [4.133, 6.288, 20.937], [3.625, 7.878, 18.651], [7.867, 9.079, 17.29], [0.524, 2.513, 24.572], [5.447, 4.261, 22.757], [6.753, 1.777, 18.525], [1.786, 3.615, 20.552], [4.342, 6.014, 23.04], [0.198, 4.261, 22.759], [5.786, 6.018, 24.562], [5.976, 9.506, 16.959], [6.125, 2.223, 16.573], [2.93, 7.765, 22.558], [5.446, 0.767, 22.757], [4.329, 2.515, 23.049], [3.632, 2.553, 20.953], [3.209, 0.667, 20.344], [2.02, 4.338, 16.773], [5.787, 9.512, 24.563], [8.197, 0.321, 18.271], [5.456, 7.765, 22.746], [1.774, 1.918, 19.427], [6.924, 0.766, 24.141], [7.081, 5.7, 19.912], [4.341, 9.515, 23.041], [9.897, 1.066, 14.996], [2.967, 2.516, 24.53], [2.725, 7.967, 20.508], [8.168, 4.254, 22.553], [8.876, 4.313, 19.964], [0.534, 6.017, 24.566], [1.332, 0.481, 15.476], [2.975, 9.516, 24.513], [2.977, 4.624, 19.231], [0.198, 0.768, 22.758], [2.916, 0.777, 22.563], [5.144, 5.219, 19.547], [0.288, 4.252, 19.11], [1.673, 4.26, 24.148], [8.218, 2.515, 24.521], [9.999, 2.36, 16.547], [0.208, 7.764, 22.749], [8.022, 2.507, 19.812], [8.181, 7.766, 22.548], [5.068, 9.31, 18.708], [0.986, 7.413, 11.834], [4.261, 9.391, 20.817], [0.534, 9.511, 24.565], [0.48, 6.414, 17.202], [9.196, 9.732, 15.843], [6.945, 5.346, 16.501], [0.146, 0.305, 12.987], [4.789, 7.493, 13.903], [5.658, 4.085, 12.223], [4.863, 5.715, 17.605], [10.014, 0.717, 19.852], [8.042, 0.979, 14.114], [2.706, 1.051, 13.56], [3.442, 2.709, 17.679], [2.769, 6.08, 17.555], [5.351, 0.731, 19.431], [9.278, 9.315, 20.912], [6.405, 9.583, 13.096], [2.393, 9.721, 16.625], [9.239, 7.854, 18.623], [1.723, 9.767, 20.44], [0.821, 8.9, 17.54], [3.477, 9.653, 14.732], [8.568, 4.556, 17.891], [10.158, 7.675, 15.307]]}, "structure_after_r2SCAN": {"cell_angstrom": [10.5, 10.5, 30.0], "elements": "O Si O O O O Si O O O Si O O O Si O O Si O Si O Si O O O Si O Si Si O Si Si O O O O Si O O O O O Si O O O O O Si Si Si Si O O O O O O O O Si O O Si Si Si O O Si O Si O Hf O O O Hf Hf Hf O O O Hf Hf O O O Hf Hf O O Hf O O O O Hf O O Hf Hf Hf O O O O O O Hf O Hf O O O O O Hf O Hf Hf O Hf O Hf O O O O O O Hf O Hf O O O O O Hf Hf O O O O Pr O O Pr O Pr O Pr Pr Sc O O O Sc O O O O O Pr", "tags": "10101111011001011011101010001011110111000010000100101010010000010110110022222221112212211212111112211222112221112121212121212121221122121211121111111111111111111111", "positions_angstrom": [[5.391, 1.743, 13.694], [9.276, 6.598, 9.146], [3.834, 0.492, 11.614], [2.996, 5.014, 5.428], [8.457, 5.004, 12.753], [4.628, 8.448, 11.495], [0.03, 7.88, 18.088], [8.632, 10.323, 10.96], [1.563, 6.036, 7.16], [8.795, 6.333, 10.634], [10.24, 0.007, 11.345], [9.256, 2.443, 7.713], [2.486, 1.594, 9.153], [10.152, 2.974, 13.695], [8.118, 1.306, 7.602], [6.039, 10.013, 10.218], [3.643, 2.639, 15.184], [5.619, 5.34, 8.7], [6.792, 1.533, 11.646], [4.461, 9.878, 10.665], [0.176, 1.19, 10.284], [3.418, 9.474, 7.683], [7.758, 7.589, 15.89], [8.483, 7.932, 8.627], [2.541, 7.701, 15.651], [4.455, 5.193, 6.131], [5.246, 6.572, 5.769], [1.819, 4.564, 6.496], [6.675, 0.838, 13.189], [4.248, 5.209, 7.789], [3.198, 8.233, 14.273], [1.233, 2.329, 9.891], [0.684, 5.144, 12.706], [5.796, 4.222, 14.443], [0.328, 7.123, 9.092], [6.888, 7.186, 12.454], [7.264, 0.513, 10.429], [1.658, 3.077, 11.271], [0.644, 3.569, 9.0], [4.739, 2.2, 7.846], [10.146, 8.079, 6.718], [4.772, 8.794, 7.107], [5.665, 8.291, 12.734], [6.522, 4.073, 8.18], [7.016, 1.912, 6.568], [3.622, 9.763, 9.285], [6.17, 6.789, 8.227], [3.405, 4.185, 12.604], [5.922, 2.996, 7.089], [5.887, 7.631, 6.854], [9.876, 4.519, 13.57], [8.675, 8.676, 7.202], [2.095, 5.867, 10.878], [8.685, 10.321, 7.25], [0.505, 9.116, 10.964], [0.257, 4.085, 6.393], [2.465, 3.141, 7.017], [9.605, 7.405, 12.763], [2.119, 8.528, 7.536], [7.323, 1.287, 9.017], [10.026, 3.853, 7.846], [3.101, 0.407, 6.95], [5.366, 3.873, 5.829], [5.24, 2.779, 14.998], [0.922, 7.451, 7.599], [8.354, 6.544, 12.184], [9.704, 5.328, 14.96], [9.201, 5.213, 8.247], [2.047, 4.575, 11.847], [5.502, 5.194, 10.277], [3.167, 1.871, 7.698], [7.318, 8.254, 6.364], [9.224, 2.908, 22.724], [7.869, 9.912, 24.184], [2.618, 6.408, 24.194], [7.868, 6.408, 24.186], [9.236, 6.407, 22.717], [6.567, 4.655, 23.823], [9.236, 9.909, 22.715], [0.916, 7.376, 19.317], [2.072, 7.839, 13.127], [6.499, 8.73, 18.899], [1.322, 8.158, 23.824], [6.574, 8.158, 23.815], [9.116, 6.444, 20.612], [7.81, 1.172, 22.234], [5.419, 2.91, 24.252], [10.254, 4.484, 16.848], [7.932, 8.028, 20.158], [2.56, 4.65, 22.243], [5.228, 3.711, 18.517], [1.314, 1.16, 23.831], [3.091, 0.524, 17.856], [9.973, 3.136, 20.688], [3.822, 6.69, 20.595], [3.253, 8.343, 18.283], [7.581, 9.374, 17.007], [0.166, 2.908, 24.254], [5.089, 4.656, 22.439], [6.519, 2.082, 18.307], [1.468, 3.987, 20.266], [3.984, 6.408, 22.722], [-0.16, 4.656, 22.441], [5.428, 6.413, 24.244], [5.689, 9.841, 16.675], [6.033, 2.461, 16.341], [2.573, 8.16, 22.24], [5.088, 1.162, 22.439], [3.972, 2.91, 22.731], [3.352, 2.938, 20.622], [2.904, 1.036, 20.057], [1.768, 4.616, 16.51], [5.43, 9.907, 24.245], [7.941, 0.617, 18.005], [5.099, 8.16, 22.428], [1.474, 2.293, 19.126], [6.567, 1.161, 23.823], [6.783, 5.998, 19.552], [3.984, 9.91, 22.723], [9.788, 1.287, 14.918], [2.61, 2.911, 24.212], [2.415, 8.349, 20.192], [7.811, 4.649, 22.235], [8.574, 4.675, 19.672], [0.177, 6.412, 24.248], [1.209, 0.746, 15.337], [2.618, 9.911, 24.196], [2.699, 4.962, 18.948], [-0.16, 1.162, 22.44], [2.559, 1.172, 22.245], [4.847, 5.497, 19.31], [0.017, 4.66, 18.86], [1.316, 4.655, 23.83], [7.861, 2.91, 24.203], [9.836, 2.568, 16.456], [-0.149, 8.159, 22.431], [7.741, 2.855, 19.586], [7.824, 8.16, 22.23], [4.796, 9.67, 18.437], [0.935, 7.327, 11.666], [3.936, 9.759, 20.517], [0.176, 9.906, 24.247], [0.191, 6.684, 16.98], [9.001, 9.987, 15.639], [6.622, 5.646, 16.313], [0.107, 0.394, 12.867], [4.721, 7.671, 13.923], [5.608, 3.904, 12.099], [4.586, 6.093, 17.398], [9.754, 1.094, 19.537], [7.922, 1.277, 14.018], [2.556, 1.314, 13.42], [3.171, 2.999, 17.46], [2.498, 6.359, 17.297], [5.106, 1.057, 19.188], [8.959, 9.701, 20.595], [6.35, 9.736, 13.105], [2.235, 9.914, 16.442], [8.962, 8.198, 18.336], [1.404, 10.154, 20.102], [0.582, 9.141, 17.234], [3.26, 9.828, 14.485], [8.309, 4.812, 17.593], [9.944, 7.933, 15.11]]}, "notes_on_the_results": {"known_limit": "Where our DFT code holds a lanthanide's 4f shell in the core, it uses pslibrary's PAW files with an added f projector. That projector was set by agreement with VASP, so a repeat in VASP isn't wholly independent. "}, "run_times": ["melt and quench of 2 cells with the learned potential PET-MAD, 64 runs (164 atoms): 2,229 to 6,141 s each on 4 vCPUs (AMD EPYC, Intel Xeon).", "r²SCAN relaxation in our DFT code, 128 runs (164 atoms): 141 to 1,591 s each on 16 vCPUs (AMD EPYC, Intel Xeon).", "HSE06 single point in our DFT code, 4 runs (164 atoms): 401 to 1,098 s each on 16 vCPUs (AMD EPYC, Intel Xeon)."]}